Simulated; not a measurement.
{"formula": "Li2MnO2", "space_group": "P-3m1", "property": "electronic permittivity and Born charges", "method": {"name": "HSE06 perturbation theory, with the ions held, on the structure from r²SCAN+U (U = 1.7 eV on Mn), in its magnetic order and averaged over that order's domains", "program": "dft", "known_error": "In our tests of HSE06 on 15 magnetic insulators, beside four in which it gave no value or didn't finish, the electronic permittivity was typically 6% from the measured one, and no crystal's mean error was much over 10%, except in two compounds of Eu, whose values were 20 and 51% too high."}, "notes": ["The indices and the reflectance, at normal incidence, hold well below the gap and above the vibrations, and the polarisability is by Clausius and Mossotti's relation. A single permittivity is a mean over directions, and the single index and the reflectance follow from the mean electronic permittivity. The principal indices are listed lowest first, and the birefringence is their spread.", "Tensors have x along a and y in the plane of a and b, and a Born tensor is that of the atom at its site's listed position, with a row for each direction of the field.", "The structure's stability wasn't tested in HSE06.", "The remaining notes are on the crystal's structure and ground state.", "A non-collinear magnetic order, of which none was calculated, may be lower.", "In our tests on oxides of divalent Mn or Ni, the gap in r²SCAN with a U was mostly too narrow, by up to 1.8 eV.", "r²SCAN+U can choose the wrong magnetic order, or give one to a crystal that really has none."], "caution": "The crystal's structure or ground state is in some doubt; see the notes after the results.", "values": {"electronic_permittivity": 3.44, "refractive_index": 1.86, "principal_refractive_indices": [1.829, 1.868, 1.868], "birefringence": 0.039, "reflectance_below_the_gap": 0.09, "electronic_polarisability_Å3_per_formula_unit": 4.91, "electronic_permittivity_tensor": [[3.49, 0, 0], [0, 3.49, 0], [0, 0, 3.34]], "born_charges_e": [{"site": "Li", "mean": 0.99, "tensor": [[0.92, 0, 0], [0, 0.92, 0], [0, 0, 1.15]]}, {"site": "Mn", "mean": 2.2, "tensor": [[2.4, 0, 0], [0, 2.4, 0], [0, 0, 1.82]]}, {"site": "O", "mean": -2.1, "tensor": [[-2.12, 0, 0], [0, -2.12, 0], [0, 0, -2.06]]}]}, "structure": {"cell": {"a": 3.169, "c": 5.268}, "sites": [["Li", "2d", "1/3", "2/3", 0.3703], ["Mn", "1a", 0, 0, 0], ["O", "2d", "1/3", "2/3", 0.7519]], "relaxed_in": "r²SCAN+U (U = 1.7 eV on Mn)", "starting_structure": "a measured one from the Crystallography Open Database"}, "ground_state": {"method": "r²SCAN+U", "program": "dft", "energy_above_hull_meV_per_atom": 6, "magnetic_order": "antiferromagnetic"}, "notes_on_the_results": {"notes": ["The remaining notes are on the crystal's structure and ground state.", "In its magnetic order, a distortion shifts atoms by up to 0.02 Å, which is averaged out in the structure that is given."]}, "run_times": {"this_property": ["HSE06 single point (20 atoms, 18 k-points, spin-polarised): 18 s on 16 vCPUs (AMD EPYC).", "HSE06 DFPT permittivity and Born charges with their ground state (20 atoms, 18 k-points, further k-points of its own for the field's response, spin-polarised): 2.9 min on 16 vCPUs (AMD EPYC).", "Together these used 52 vCPU-minutes."]}}